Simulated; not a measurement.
{"formula": "Ba3WO6", "space_group": "Fm-3m", "property": "band gap under pressure", "method": {"name": "r²SCAN, from cells of slightly less and more volume with the shape and atoms relaxed, at 0 K", "program": "dft", "known_error": "In our tests of r²SCAN on nine mostly stiff crystals without moments, the gap's dE/d ln V was on average 1.0 eV from the measured one and its dE/dP 7 meV per GPa, though a soft crystal's error per GPa can be many times that."}, "notes": ["The slopes leave out spin–orbit coupling, which can change them.", "The remaining notes are on the crystal's structure and ground state.", "A real form can lie above another if it is made at high pressure or temperature. DFT can also misrank two forms, as r²SCAN puts rutile above anatase, and hcp Co above bcc.", "In a wide-gap oxide of Ti, V, Nb, Ta, Mo or W, the gap in r²SCAN is typically 0 to 15% below the measured edge of absorption, by our tests."], "caution": "Some of these results are doubtful; see the notes after them.", "structure": {"cell": {"a": 8.853}, "sites": [["Ba", "4a", 0, 0, 0], ["Ba", "8c", 0.25, 0.25, 0.25], ["W", "4b", 0.5, 0.5, 0.5], ["O", "24e", 0.2831, 0, 0]], "relaxed_in": "r²SCAN", "starting_structure": "a calculated one from the Materials Project"}, "values": {"gap_slope_with_pressure_meV_per_GPa": null, "gap_slope_with_log_volume_eV": null, "least_direct_gap_slope_with_log_volume_eV": -2.18, "hydrostatic_bulk_modulus_GPa": 106}, "ground_state": {"method": "r²SCAN", "program": "dft", "energy_above_hull_meV_per_atom": 106, "band_gap_eV": 3.14, "band_gap_with_spin_orbit_eV": 3.13, "magnetic_order": "none"}, "notes_on_the_results": {"notes": ["With 2% less and more volume (steps of 0.02 in ln V), and the shape and atoms relaxed, the pressure changes by +2.22 and −2.01 GPa, which is a bulk modulus of 106 GPa.", "The r²SCAN gap changes by +34 meV when squeezed and by −42 meV when stretched. Those make no single slope, as the top of the valence bands moves to another k-point when squeezed. The squeezed side alone gives a dE/d ln V of −1.71 eV and the stretched side −2.12, and neither counts as a result.", "The least direct gap changes by +44 meV when squeezed and by −43 meV when stretched, so its dE/d ln V is −2.18 eV and its dE/dP is 20.6 meV per GPa.", "In this method a strain lowers the structure's energy, so it is mechanically unstable, and these results are for it with its symmetry kept.", "The remaining notes are on the crystal's structure and ground state.", "The crystal lies 106 meV per atom above another structure of this formula, one built by analogy with a form of Sr₃WO₆, in space group P1."]}, "run_times": {"this_property": ["r²SCAN relaxation in a fixed cell, 3 runs (10 atoms, 6×6×6 k-mesh): from 4 s (1 step) to 9 s (3 steps) on 4 vCPUs (AMD EPYC), summing to 22 s.", "r²SCAN single point with band energies, 3 runs (10 atoms, 4×4×4 k-mesh): from 5 s (bands at 23 k-points) to 5 s (bands at 22 k-points) on 4 vCPUs (Intel Xeon), summing to 15 s.", "Together these used 2.5 vCPU-minutes."]}}